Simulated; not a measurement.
{"formula": "ZrGe2O6", "space_group": "C2/c", "property": "point defect", "of": {"defect": "O vacancy", "site": ["O", "8f", 0.1339, 0.492, 0.9538]}, "method": {"name": "HSE06 supercell at one k-point, with the atoms held where r²SCAN left them after a search in PBEsol, and corrected for its size", "program": "VASP 6.6.1, with our DFT code for the band gap and the permittivities, and pydefect 0.10.1 for the correction", "known_error": "Seven anion vacancies' levels were 0.5 eV from measured ones on average."}, "notes": ["Only the nearest neighbours are listed, so longer bonds may be left out.", "The remaining notes are on the crystal's structure and ground state.", "The gap in r²SCAN is typically 20 to 30% too narrow, by our tests."], "caution": "Some of these results are doubtful; see the notes after them.", "structure": {"cell": {"a": 10.239, "b": 9.358, "c": 5.659, "beta": 109.38}, "sites": [["Zr", "4e", 0, 0.1094, 0.25], ["Ge", "8f", 0.2014, 0.4182, 0.2507], ["O", "8f", 0.1159, 0.0618, 0.6303], ["O", "8f", 0.1339, 0.492, 0.9538], ["O", "8f", 0.1455, 0.2426, 0.23]], "relaxed_in": "r²SCAN", "starting_structure": "a calculated one from the Alexandria database"}, "values": {"host_band_gap_eV": 6.05, "stable_charges": [2, 0, -2], "further_charges_may_be_stable": true, "transition_levels": [{"charges": "+2/0", "above_valence_band_eV": 3.1, "below_conduction_band_eV": 2.96}, {"charges": "0/-2", "above_valence_band_eV": 5.06, "below_conduction_band_eV": 0.99}]}, "ground_state": {"method": "r²SCAN", "program": "our DFT code", "energy_above_hull_meV_per_atom": 69, "magnetic_order": "none"}, "notes_on_the_results": {"notes": ["Charges from +2 to −2 were calculated, in a supercell of 72 atoms whose images lie 10.2 Å apart. There, at one mean-value k-point, away from Γ, VASP relaxed 17 defect structures with PBEsol, and then, with r²SCAN, the best at each charge that the defect held. A relaxation stops, often at its first step in the second functional, once it is predicted to gain under 4 meV more in the first or 8 meV in the second, and that gain is counted. One that runs out of steps may have up to 50 meV left. The size correction (after Kumagai and Oba) uses a static permittivity of 7.7 to 9.5 by axis. Of three sites it is on the one that is lowest at a charge of +2, by 0.81 and 1.45 eV in PBEsol. Its other charges were started only there, and on another site its levels may differ.", "VASP then ran HSE06 on five of the defect's structures and on the perfect cell, with the atoms held. Those are the states that were stable in r²SCAN or might become so, and the hybrid hasn't tested any other charge. The valence-band top is the perfect cell's highest level, moved by r²SCAN's step from its k-point to the true top, and the gap of 6.1 eV is HSE06's by our DFT code.", "As the Fermi level rises through the gap, the defect's charge goes from +2 to 0, then −2. (+2/0) lies 3.10 eV above the valence-band top and 2.96 eV below the conduction-band bottom. It takes more than one electron at once (negative U), and there the charge +1 lies 1.24 eV higher. (0/−2) lies 5.06 eV above the valence-band top and 0.99 eV below the conduction-band bottom. It takes more than one electron at once, but there the charge −1 lies 0.06 eV higher, so near that a negative U isn't shown.", "Counting from the valence-band top, the study from r²SCAN's energies, in the same gap, has (+2/0) at 3.01 eV; (0/−1) at 4.92 eV; (−1/−2) at 4.98 eV.", "At a charge of +2, one Ge atom nearby moves 1.4 Å away from the site, and then has 4 O at 1.73 to 1.89 Å, while one other Ge atom moves 0.8 Å away from the site. At a charge of 0, its 2 nearest Ge (at first 1.74 Å away) move by 0.2 to 0.5 Å inwards. At a charge of −2, one O atom nearby moves 1.0 Å away from the site, and then has 2 Ge at 1.75 to 1.89 Å, while one other O atom moves 0.6 Å towards the site.", "HSE06 often makes so wide a gap too narrow, by a few tenths of an eV or, in the widest, by over 2 eV, so levels may lie further from one edge or both than is given, and one just inside the true gap may be missed."]}, "run_times": {"this_property": ["Our DFT code, r²SCAN single point (18 atoms, 36 k-points): 9 s on 4 vCPUs (AMD EPYC).", "Our DFT code, HSE06 single point with band energies (18 atoms, 24 k-points, bands at 1 k-point): 59 s on 16 vCPUs (AMD EPYC).", "Our DFT code, r²SCAN single point with band energies (18 atoms, 75 k-points, bands at 4 k-points): 16 s on 4 vCPUs (AMD EPYC).", "Our DFT code, r²SCAN DFPT Γ-point phonons, permittivity and Born charges with their ground state (18 atoms, 36 k-points, further k-points of its own for the field's response): 51 s on 16 vCPUs (AMD EPYC).", "pydefect, finite-size charge corrections, 20 runs: 2 to 4 s each on 4 vCPUs, summing to 51 s.", "Its runs, timed or not, include those on the perfect crystal, and the semilocal search for the defect's structures."]}}